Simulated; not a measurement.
{"formula": "C3H6S4", "space_group": "P2_1/c", "property": "relaxed structure and formation energy", "method": {"name": "r²SCAN+rVV10", "program": "dft", "known_error": "On molecular and organic crystals with hydrogen in our tests, none with a Hubbard U, it put 14 formation energies 0.1 eV per atom below their measured enthalpies, and made volumes 5% too small, on average. Its competing phases and elements may have used any of our builds. Put on one zero, their energies agreed within 0.13 meV per atom in nine of ten, but about one magnetic run in fifty ended in another state."}, "notes": ["The hull is built from a list of measured and predicted phases of these elements, in the same method. Most of those were relaxed by a learned potential and then loosely by DFT, which in a few left the potential's cell as it was.", "The formation energy leaves out zero-point energy, which matters with so much hydrogen.", "The cohesive energy is relative to free atoms, and not to free molecules.", "An organic compound can lie far above the hull and still keep, since its bonds change only over high barriers.", "The groups are judged by their atoms' distances, and leave out bonds to metals.", "A label such as C1 counts that element's sites, in the structure's order.", "The formation energy is relative to graphite, H₂ molecules and orthorhombic S₈.", "Our list of phases has no other structure of this formula, so none was compared.", "In a crystal of molecules, the gap in r²SCAN+rVV10 was typically 35 to 45% narrower than by G₀W₀ in our tests."], "values": {"formation_energy_eV_per_atom": -0.045, "energy_above_hull_meV_per_atom": 104, "cohesive_energy_eV_per_atom": 3.85, "band_gap_eV": 2.97, "gap_is_direct": false, "least_direct_gap_eV": 3.04, "density_g_per_cm3": 1.81, "volume_Å3_per_atom": 11.99, "magnetic_order": "none", "covalent_groups_of_non_metals_per_formula_unit": {"C3H6S4": 1}, "dimensions_of_bonding": 0, "is_polar": false, "nearest_neighbours_Å": {"C–H": 1.09, "C–S": 1.79}, "neighbours": {"C1, C2 and C3": "2 H at 1.09 Å (108 to 110° apart) and 2 S at 1.79 to 1.85 Å (S–C–S 115 to 117°)", "H1, H2, H3, H4, H5 and H6": "1 C at 1.09 Å", "S1 and S4": "2 C at 1.79 to 1.82 Å (101 to 102° apart)", "S2 and S3": "1 C at 1.83 to 1.85 Å and 1 S at 2.03 Å (C–S–S 103 to 107°)"}, "lowest_mixture_of_other_formulas": [{"formula": "CH4", "space_group": "I-43m", "share_of_atoms": 0.577, "formation_energy_eV_per_atom": -0.258, "structure_is_from": "the Materials Project"}, {"formula": "S", "share_of_atoms": 0.308}, {"formula": "C", "share_of_atoms": 0.115}], "energy_above_that_mixture_meV_per_atom": 104}, "measured": ["Measured at 294 K: a = 11.129 Å, b = 5.265 Å, c = 13.777 Å and β = 124.99° (Pickardt et al., Acta Crystallographica E, 2006; COD 2209888). The relaxed volume is 5.7% smaller. In the measured cell, the relaxed fractional coordinates put every atom but H within 0.06 Å of its measured place, and every H within 0.21 Å. A measured place of H is often rough, above all where it was found with X-rays, which hardly see H and put it too near the atom that it is bonded to.", "Measured: volume 12.72 Å³/atom (294 K, diffraction)."], "structure": {"cell": {"a": 10.93, "b": 5.143, "c": 13.611, "beta": 125.39}, "sites": [["C", "4e", 0.0697, 0.2112, 0.4099], ["C", "4e", 0.2841, 0.0199, 0.6416], ["C", "4e", 0.4167, 0.736, 0.0443], ["H", "4e", -0.0041, 0.1247, 0.8591], ["H", "4e", 0.0042, 0.033, 0.387], ["H", "4e", 0.2251, 0.6634, 0.1018], ["H", "4e", 0.3176, 0.0284, 0.7342], ["H", "4e", 0.4044, 0.5774, 0.5764], ["H", "4e", 0.514, 0.7428, 0.0407], ["S", "4e", 0.1602, 0.2055, 0.0656], ["S", "4e", 0.1889, 0.1694, 0.3569], ["S", "4e", 0.2437, 0.7125, 0.8892], ["S", "4e", 0.4536, 0.0231, 0.6457]], "relaxed_in": "r²SCAN+rVV10", "before_relaxation": {"source": "a measured one from the Crystallography Open Database", "space_group": "P2_1/c", "cell": {"a": 11.129, "b": 5.265, "c": 13.777, "beta": 124.99}, "sites": [["C", "4e", 0.0738, 0.2053, 0.4111], ["C", "4e", 0.2838, 0.0176, 0.6402], ["C", "4e", 0.4108, 0.736, 0.0409], ["H", "4e", 0.0033, 0.1622, 0.8636], ["H", "4e", 0.0188, 0.05, 0.3962], ["H", "4e", 0.2294, 0.637, 0.1021], ["H", "4e", 0.3125, 0.0149, 0.7213], ["H", "4e", 0.4069, 0.6068, 0.5757], ["H", "4e", 0.493, 0.7492, 0.0345], ["S", "4e", 0.1634, 0.2125, 0.0646], ["S", "4e", 0.1898, 0.1596, 0.3581], ["S", "4e", 0.243, 0.7137, 0.8909], ["S", "4e", 0.449, 0.0177, 0.6422]]}}, "notes_on_the_results": {"notes": ["DFT reaches this structure both by itself and after a learned potential has taken the relaxation's first steps. No distortion of lower symmetry was looked for, except any that an order of spins or orbitals brings, so the crystal may be unstable against one.", "Its volume ends 6% smaller than in the measured structure from which it began. The calculation leaves out thermal and zero-point expansion.", "The strongest bonds, judged by their lengths, form separate C₃H₆S₄ groups, and the shortest contact between those is H–H at 2.62 Å. Between atoms other than H it is S–S at 3.22 Å.", "The relaxed crystal is itself among the listed phases, and the Materials Project or the COD lists a sample in its space group.", "No moments survive from a start with parallel spins.", "The band gap is indirect, from a point near k = (0.48, 0.31, 0.02) to the zone-boundary point k = (0.5, 0.5, 0). At their nearest, the two edges' k-points lie 0.24 Å⁻¹ apart. The least direct gap lies at the zone-boundary point k = (0.5, 0.5, 0). Here k is in the reciprocal axes of the conventional cell."]}, "run_times": {"relaxation_and_ground_state": ["The learned potential PET-MAD, first guess at the structure, which DFT may not use (52 atoms): 22 s on 4 vCPUs (AMD EPYC).", "r²SCAN+rVV10 single point, 2 runs (52 atoms, 16 k-points, spin-polarised): 15 s each on 16 vCPUs (Intel Xeon).", "r²SCAN+rVV10 relaxation, 3 runs (52 atoms): from 22 s (72 k-points, 2 steps) to 34 s (16 k-points, 12 steps) on 16 vCPUs (Intel Xeon), summing to 87 s.", "r²SCAN+rVV10 single point with band energies, 3 runs (52 atoms, 18 k-points): from 18 s (bands at 43 k-points) to 20 s (bands at 15 k-points) on 16 vCPUs (Intel Xeon), summing to 58 s.", "Together these used 48 vCPU-minutes."]}}